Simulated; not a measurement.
{"subject": "Diffusion of one Si adatom on Rh(100)", "series": ["Adatoms on Rh(100), in which the adatom changes", "Si adatoms on metals' fcc (100) faces, in which the substrate's metal changes"], "substrate": "The cell has Rh₈₀ and one adatom, in 10.71 × 10.71 Å at 90°, and is 23.1 Å high. It was cut from the fcc crystal (a = 3.788 Å in r²SCAN+rVV10), with close-packed rows along x, and its lowest 32 atoms are held. The clean slab was relaxed in each semilocal method, also from one random shake, which found nothing lower by over 0.02 eV. No other reconstruction was tried, whatever the real face does.", "method": {"r²SCAN+rVV10": "Plane-wave PAW in the DFT code, with a cutoff of 450 eV (the middle of a smooth one), 3 × 3 k-points centred on Γ, Gaussian smearing of 0.15 eV extrapolated to zero, and a dipole correction. Sites and saddles were run without spin, unless a test of each found a lower magnetic state. Each site and saddle is converged to 0.03 eV/Å on DFT's own forces, and each saddle's DFT curvature along its path is negative or nearly zero, unless a doubt says otherwise. Forces had an SCF tolerance of 1e-6 eV an atom, which is looser than the default. Each energy had the default, and the program's search for lower electronic states.", "PBEsol": "Converged in the same way at its own lattice constant (-0.2%), with a cutoff of 420 eV. Its points began at r²SCAN+rVV10's, and it had no search of its own for other sites or paths.", "RPBE": "Converged in the same way at its own lattice constant (+1.7%), with a cutoff of 420 eV. Its points began at r²SCAN+rVV10's, and it had no search of its own for other sites or paths.", "search": "The learned potential PET-MAD-S v1.6.0, corrected to this case's 15 r²SCAN+rVV10 points, proposed the structures. From 5 unlike places it found 1 site and traced 1 path between sites, and 2 exchanges with one surface atom, of which DFT followed the lowest if it came within about 0.6 eV of the hops. Every energy here is DFT's, but which sites a saddle joins, and the stability of each point in other directions, rest on that corrected potential.", "left_out": "The energies have no zero-point or thermal part, and no spin–orbit coupling. The cell is neutral, and the surface has no defects but those named."}, "known_errors": ["Against 87 measured barriers on flat faces, mostly of metals, r²SCAN+rVV10's median error is 26% (0.08 eV), more often too high than too low, which misses our mark of 20%. Between cases that share an adatom or a substrate and differ by over 0.1 eV, it has the right order in 169 of 186 pairs, with a mean error of 47% of the mean difference. The measurements have errors too, and those of different laboratories sometimes differ severalfold. On the 67 that all three have, the median errors are 25% in r²SCAN+rVV10, 26% in PBEsol and 19% in RPBE.", "Against 26 measured adsorption energies of metal atoms, nearly all on metals, r²SCAN+rVV10's median error is 26% (0.53 eV; always guessing the measured median gives 15%), and it binds too strongly in 21. That misses our mark of 10%.", "A harder search from other starts, begun on another potential, was made for 24 random cases of this sort. It changed none of 31 barriers by over 0.03 eV, and 2 more had a value in only one of the searches. Rearranged structures are only met by chance, and it met one over 0.1 eV below the usual search's lowest in 1 of those cases. In one its lowest site was 1.6 eV (20%) higher.", "In 15 random cases on flat metals, two more layers with a finer k-mesh and more vacuum changed barriers by a mean of 0.01 eV (2% of their mean size) and at most 0.03 eV, and adsorption energies by a mean of 0.04 eV (1% or less of their mean size) and at most 0.14 eV. In 1 case the larger cell gave no barrier. In one more the two cells' lowest sites were unlike structures, 2.8 eV apart.", "In 11 random cases on flat metals, a wider cell changed barriers by a mean of 0.01 eV (3% of their mean size) and at most 0.07 eV, and adsorption energies by a mean of 0.04 eV (1% of their mean size) and at most 0.11 eV. In one more the two cells' lowest sites were unlike structures, 1.1 eV apart."], "meanings": "An adsorption energy is from the clean slab and the free atom, and is negative where the atom binds. A barrier for hopping is the highest saddle on the lowest route that was found from the adatom's lowest site to a copy of it, less that site's energy. A structure counts as rearranged, and not as a site, if an atom of the slab has left its place, or if the adatom lies over 2 Å below where it would touch the slab from above (by covalent radii). In an exchange the adatom takes a surface atom's place, and that atom becomes the adatom. Its barrier also counts from the lowest site.", "doubts": ["Some of these results are doubtful; see the notes after them."], "energies_eV": {"barrier for exchange with a surface atom": {"r²SCAN+rVV10": 0.984, "PBEsol": 1.099, "RPBE": 0.822}, "adsorption energy": {"r²SCAN+rVV10": -7.021, "PBEsol": -7.133, "RPBE": -6.141}}, "agreement_between_methods": ["The barrier for hopping spans 0.126 eV among these 3 methods, or 10% of their mean size.", "The adsorption energy spans 0.992 eV among these 3 methods, or 15% of their mean size.", "Of the easiest hop and exchange, exchange is lower in r²SCAN+rVV10, PBEsol and RPBE.", "They agree on the sign of each energy that more than one of them gives."], "rates_per_second": {"about": "At 25, 100, 250 and 400 °C, for crossing one copy of that saddle from the site that its barrier counts from, by transition-state theory with no tunnelling or recrossing. Every method takes r²SCAN+rVV10's prefactors, which treat the adatom alone, on a held slab, as a quantum harmonic oscillator. The prefactors haven't been checked against measurements, and an error of 0.1 eV in a barrier changes a rate 49-fold at 25 °C and 5.6-fold at 400 °C.", "hopping, in the easiest direction": {"prefactor": "9.4e12, 9.1e12, 8.9e12, 8.9e12 (from vibrations of 8.5, 9.0 and 9.0 THz at the site, and 7.5 and 10.7 THz across the saddle)", "r²SCAN+rVV10": "8.6e-11, 3.6e-6, 6.6e-1, 5.5e2", "PBEsol": "8.9e-11, 3.7e-6, 6.8e-1, 5.6e2", "RPBE": "1.2e-8, 1.8e-4, 1.1e1, 4.9e3", "fastest_over_slowest": "1.3e2, 50, 16, 8.8"}, "exchange with a surface atom": {"prefactor": "9.4e12, 9.1e12, 8.9e12, 8.9e12 (assumed to be that for hopping in the easiest direction, so these rates may be tenfold off or more)", "r²SCAN+rVV10": "2.2e-4, 4.7e-1, 3.0e3, 3.8e5", "PBEsol": "2.5e-6, 1.3e-2, 2.3e2, 5.2e4", "RPBE": "1.2e-1, 7.2e1, 1.1e5, 6.2e6", "fastest_over_slowest": "4.8e4, 5.5e3, 4.7e2, 1.2e2"}}, "routes_in_r²SCAN+rVV10": {"barrier for hopping, in the easiest direction": "Routes of this height span the whole plane. On the corrected potential one of them has 1 move, of 2.7 Å, and advances by (0.0, 2.7) Å.", "barrier for exchange with a surface atom": "On the corrected potential the Rh atom that is pushed out ends 3.3 Å from where the adatom was."}, "sites_and_saddles_in_r²SCAN+rVV10": {"lowest site": {"place": "a fourfold hollow", "nearest_neighbours_A": "4 Rh at 2.31", "height_over_the_clean_slab's_outermost_atom_A": 1.29, "most_displaced_atom_of_the_slab": "Rh, by 0.11 Å", "adatom's_Bader_charge_e": 0.92, "adatom's_Hirshfeld_moment_muB": 0.0, "change_in_the_work_function_eV": -0.02, "atoms_around_the_adatom_A": "Si 0.00 0.00 0.00; Rh 1.39 1.39 -1.21; Rh 1.39 -1.39 -1.21; Rh -1.39 1.39 -1.21; Rh -1.39 -1.39 -1.21; Rh 0.00 0.00 -3.04; Rh -2.68 0.00 -3.09; Rh 0.00 -2.68 -3.09; Rh 2.68 0.00 -3.09; Rh 0.00 2.68 -3.09"}, "saddle of the hop": {"place": "a bridge", "nearest_neighbours_A": "2 Rh at 2.23", "height_over_the_clean_slab's_outermost_atom_A": 1.81, "most_displaced_atom_of_the_slab": "Rh, by 0.07 Å", "adatom's_Bader_charge_e": 0.9, "adatom's_Hirshfeld_moment_muB": 0.0, "change_in_the_work_function_eV": -0.06, "adatom's_rough_share_of_the_motion_along_the_path": 0.97, "atoms_around_the_adatom_A": "Si 0.00 0.00 0.00; Rh -1.38 0.00 -1.75; Rh 1.38 0.00 -1.75; Rh 1.34 -2.68 -1.80; Rh 1.34 2.68 -1.80; Rh -1.34 -2.68 -1.80; Rh -1.34 2.68 -1.80; Rh 0.00 -1.34 -3.61; Rh 0.00 1.34 -3.61"}, "saddle of the exchange": {"energy_over_the_lowest_site_eV": 0.984, "nearest_neighbours_A": "3 Rh at 2.24, 1 Rh at 2.48, 1 Rh at 2.53", "height_over_the_clean_slab's_outermost_atom_A": 0.65, "most_displaced_atom_of_the_slab": "Rh, by 1.38 Å, with its neighbours 1 Si at 2.24, 2 Rh at 2.44 Å", "adatom's_Bader_charge_e": 1.3, "adatom's_Hirshfeld_moment_muB": 0.0, "cell's_moment_muB": 1.11, "change_in_the_work_function_eV": -0.04, "adatom's_rough_share_of_the_motion_along_the_path": 0.36, "atoms_around_the_adatom_A": "Si 0.00 0.00 0.00; Rh -1.56 -1.56 0.40; Rh 1.89 -1.06 -0.58; Rh -1.06 1.89 -0.58; Rh 0.39 0.39 -2.42; Rh 1.74 1.74 -0.59; Rh -2.28 0.42 -2.45; Rh 0.42 -2.28 -2.45; Rh -3.66 -0.90 -0.65; Rh -0.90 -3.66 -0.65; Rh 3.08 0.41 -2.46; Rh 0.41 3.08 -2.46; Rh -2.24 -2.24 -2.42; Rh 1.77 -3.65 -0.67; Rh -3.65 1.77 -0.67"}, "end of the exchange": {"nearest_neighbours_A": "1 Rh at 2.24, 1 Rh at 2.43, 2 Rh at 2.50, 2 Rh at 2.53, 1 Rh at 2.68", "height_over_the_clean_slab's_outermost_atom_A": -0.13, "most_displaced_atom_of_the_slab": "Rh, by 2.01 Å, with its neighbours 1 Si at 2.24, 2 Rh at 2.47, 1 Rh at 2.81 Å", "place": "in the place of the atom that it pushed out", "adatom's_Bader_charge_e": 1.06, "adatom's_Hirshfeld_moment_muB": 0.0, "change_in_the_work_function_eV": -0.25, "atoms_around_the_adatom_A": "Si 0.00 0.00 0.00; Rh -1.12 -1.12 1.59; Rh 1.22 1.22 -1.71; Rh 1.17 -1.47 -1.65; Rh -1.47 1.17 -1.65; Rh 2.52 -0.13 0.15; Rh -0.13 2.52 0.15; Rh -1.48 -1.48 -1.68; Rh -0.14 -2.88 0.15; Rh -2.88 -0.14 0.15; Rh -0.14 -0.14 -3.59; Rh 2.56 2.56 0.12; Rh 2.54 -2.84 0.13; Rh -2.84 2.54 0.13; Rh -2.83 -2.83 0.16"}}, "clean_surface": {"work_function_eV": {"r²SCAN+rVV10": 5.21, "PBEsol": 5.24, "RPBE": 4.9}, "top_layer's_d_band_centre_from_the_Fermi_level_eV": {"r²SCAN+rVV10": {"Rh": -1.83}}}, "free_atom": {"moment_muB": {"r²SCAN+rVV10": 2.0, "PBEsol": 2.0, "RPBE": 2.0}}, "notes_on_the_results": {"doubts": ["For the lowest site, saddle of the hop, end of the exchange and clean slab, the program warned in r²SCAN+rVV10 that it couldn't rule out a lower magnetic state."]}, "run_times": ["r²SCAN+rVV10 relaxation of a bulk metal in the DFT code (1 atoms): 9 s on 8 vCPUs (AMD EPYC).", "r²SCAN+rVV10 relaxation of a clean slab (80 atoms): 1,579 s on 16 vCPUs (AMD EPYC).", "search for sites and paths on the learned potential PET-MAD-S v1.6.0 (81 atoms): 154 s on 8 vCPUs (AMD EPYC).", "r²SCAN+rVV10 single points that steer the search in the DFT code, 3 runs (81 atoms): 10 to 16 s each on one H100.", "search for sites and paths on the learned potential PET-MAD-S v1.6.0, corrected to the DFT points so far, 3 runs (81 atoms): 152 to 365 s each on 8 vCPUs (AMD EPYC, Intel Xeon).", "r²SCAN+rVV10 points that settle a minimum, and its search for lower states, in the DFT code, 2 runs (81 atoms): 136 to 165 s each on one H100.", "r²SCAN+rVV10 points that settle a saddle, and its search for lower states, in the DFT code, 2 runs (81 atoms): 128 to 129 s each on one H100.", "r²SCAN+rVV10 single point of a clean slab, with the search for lower states, in the DFT code (80 atoms): 1,683 s on 16 vCPUs (AMD EPYC).", "r²SCAN+rVV10 states of a free atom in the DFT code (1 atoms): 172 s on 8 vCPUs (AMD EPYC).", "r²SCAN+rVV10 single points for the adatom's vibrations in the DFT code, 2 runs (81 atoms): 22 s each on one H100.", "PBEsol relaxation of a bulk metal in the DFT code (1 atoms): 8 s on 8 vCPUs (AMD EPYC).", "PBEsol relaxation of a clean slab, 2 runs (80 atoms): 23 to 301 s each on 16 vCPUs (AMD EPYC).", "PBEsol single point of a clean slab, with the search for lower states, in the DFT code (80 atoms): 259 s on 16 vCPUs (AMD EPYC).", "PBEsol states of a free atom in the DFT code (1 atoms): 39 s on 8 vCPUs (AMD EPYC).", "PBEsol points that settle a minimum, and its search for lower states, in the DFT code (81 atoms): 31 s on one H100.", "PBEsol points that settle a saddle, and its search for lower states, in the DFT code, 2 runs (81 atoms): 33 to 45 s each on one H100.", "RPBE relaxation of a bulk metal in the DFT code (1 atoms): 8 s on 8 vCPUs (AMD EPYC).", "RPBE relaxation of a clean slab, 2 runs (80 atoms): 21 to 274 s each on 16 vCPUs (AMD EPYC).", "RPBE single point of a clean slab, with the search for lower states, in the DFT code (80 atoms): 300 s on 16 vCPUs (AMD EPYC).", "RPBE states of a free atom in the DFT code (1 atoms): 31 s on 8 vCPUs (AMD EPYC).", "RPBE points that settle a minimum, and its search for lower states, in the DFT code (81 atoms): 36 s on one H100.", "RPBE points that settle a saddle, and its search for lower states, in the DFT code, 2 runs (81 atoms): 34 to 46 s each on one H100."]}